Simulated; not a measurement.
{"material": "amorphous SiO₂/largely crystalline HfO₂ with an oxide layer of 75% Sr and 25% Pr", "family": "dipole layers between amorphous silica and largely crystalline hafnia", "design": {"dopant": "Sr", "codopant": "Pr", "share": 25}, "added_cations_1e14_per_cm2": {"Pr": 1.81, "Sr": 5.44}, "method": "Learned potentials made this structure. NEP89 quenched the two films, and PET-MAD relaxed them, and then, with every mass set to 25 u, melted the middle of the stack at 5000 K, held it at 3200 K for 4.5 ps, cooled it to 1400 K in 9 ps and then to 100 K, and relaxed it. r²SCAN in our DFT code at 500 eV (PAW, Γ point, dipole correction) then relaxed it for up to 12 steps, towards 0.12 eV/Å. Atoms tagged 0 stayed where the potentials put them, and those tagged 2 moved as one body. The undoped stacks' and crystalline oxides' values were calculated beforehand in our DFT code, with the same PAW files. A threshold shift is the vacuum step of a blank, which is the same stack with a layer of HfO₂, less this stack's. The learned potential is poor for open 4f shells, so it melted La in place of Pr, and only the DFT relaxation tells the two apart. There Pr is trivalent, with its 4f electrons held in the core, so their levels are left out of the gap.", "check_against_measurements": "This method missed its check: for six elements, differences between mean shifts were 0.32 V off, where 0.25 was allowed and predicting no change gives 0.44. That supports a large change's direction, and not its size. The other quantities are unchecked. No measured shift was compared for Pr. Measured with Sr alone, in other stacks: the most negative of five caps of unknown dose (Kirsch et al., Applied Physics Letters, 2008), whose shifts were 0.25 to 0.6 V in size (Sivasubramani et al., VLSI Symposium 2007).", "limits": "There is no silicon channel, gate metal or fixed charge, and the layer was put at the interface by hand. The potentials have no explicit long-range electrostatics. PET-MAD's energies favour large dipoles more than r²SCAN's do, so it probably exaggerates differences between layers. The slab's free faces can set its gap. The melt's height is fixed by an assumed volume for each oxide, which the added thickness mostly repeats.", "note": "This is one small glass. Its step scatters from glass to glass by 0.6 to 1.2 V, depending on the layer, so only the mean of many is a prediction. A state's shares are as our DFT code divides it among the atoms, and another division would give other shares.", "caution": "Some of these results are doubtful; see the notes after them.", "zero_of_the_shifts": "The blank only adds HfO₂ to HfO₂, which should shift nothing, yet its vacuum step lies 0.26 ± 0.05 V from that of the stack with no layer, for an unknown cause. So the zero of these shifts is unsure by about that much, and those from the blank were mostly more negative than the measured ones.", "threshold_shift_of_all_cells_V": {"mean": -0.888, "standard_error": 0.077, "cells": 127, "mean_from_the_stack_with_no_layer": -0.621}, "r2SCAN": {"vacuum_step_hafnia_less_silica_eV": -0.95, "slab_gap_eV": 4.07, "highest_filled_state_shares": {"O": 0.93, "Si": 0.0, "Hf": 0.01, "Sr": 0.02, "Pr": 0.03}, "lowest_empty_state_shares": {"O": 0.4, "Si": 0.0, "Hf": 0.59, "Sr": 0.0, "Pr": 0.0}, "threshold_shift_V": -0.727, "largest_force_left_eV_per_angstrom": 0.173, "dopants": {"Pr": {"effective_coordination_number": 4.54, "oxygen_bond_angstrom": 2.378, "share_of_its_oxygens_on_Si": 0.45, "share_of_its_oxygens_on_Hf": 0.64}, "Sr": {"effective_coordination_number": 5.3, "oxygen_bond_angstrom": 2.542, "share_of_its_oxygens_on_Si": 0.73, "share_of_its_oxygens_on_Hf": 0.42}}, "Si_O_Si_bridges": 39, "oxygens_on_one_Si": 18, "O_O_bonds": 0}, "structure_from_the_learned_potentials": {"cell_angstrom": [10.5, 10.5, 29.0], "elements": "O O O O Si O O Si Si Si O O Si O O O O Si Si O O O O O Si Si O Si O O O O O Si Si Si O Si Si Si Si O O O O O O Si O O O O O O O O O O Si Si Si O O Si O O Si O O O Si O O O Hf O O Hf O O O Hf O O Hf O Hf Hf O O O O Hf Hf Hf O O O Hf Hf O O O O O O O Hf Hf Hf Hf O O Hf Hf O O O O Hf O O Hf Hf O Hf O Hf O O O Hf O O O O O O Hf O O O O O Sr O Pr Sr Sr Sr O Sr O Sr O O Pr O O O O", "tags": "01001011111001110110111010011010100000000111001001101010000100000110111021211212122221222112111221122222221111111222111112112112121212122222121111111111111111111", "positions_angstrom": [[6.782, 2.084, 7.353], [9.917, 8.301, 10.346], [2.41, 1.189, 8.151], [6.141, 0.869, 5.114], [1.556, 5.696, 12.07], [6.708, 7.78, 6.382], [5.614, 6.766, 12.186], [10.212, 2.033, 10.852], [10.205, 5.015, 9.661], [6.253, 8.28, 11.671], [5.634, 0.264, 16.222], [4.824, 8.987, 5.235], [7.979, 6.825, 6.8], [5.43, 2.428, 11.854], [4.69, 6.092, 9.786], [0.759, 6.693, 13.046], [10.348, 5.186, 8.036], [2.322, 0.6, 9.631], [8.713, 7.47, 9.769], [9.706, 1.882, 7.756], [1.146, 1.217, 10.586], [9.228, 5.838, 16.454], [8.866, 5.844, 10.076], [5.014, 4.557, 7.551], [4.831, 2.102, 10.418], [10.426, 5.354, 6.42], [1.465, 5.712, 5.968], [2.223, 10.075, 15.174], [2.063, 9.491, 9.305], [2.702, 5.34, 8.246], [10.13, 3.442, 10.067], [10.083, 3.88, 5.864], [9.778, 2.09, 12.375], [9.359, 0.531, 8.59], [7.016, 2.098, 5.741], [4.957, 0.007, 5.842], [5.346, 5.989, 5.292], [6.513, 0.741, 8.21], [1.21, 9.049, 7.874], [5.143, 7.518, 5.902], [9.977, 2.309, 6.21], [7.345, 8.012, 10.536], [6.029, 6.972, 20.115], [2.025, 4.294, 12.673], [9.336, 6.486, 5.925], [7.905, 10.429, 8.229], [3.645, 0.972, 10.456], [2.366, 6.455, 7.119], [0.948, 1.643, 5.875], [4.774, 8.564, 10.891], [6.03, 1.306, 9.636], [7.331, 5.355, 6.989], [2.952, 6.651, 11.727], [8.602, 1.874, 5.401], [4.2, 3.503, 9.754], [1.222, 7.476, 7.664], [6.362, 3.542, 5.34], [3.753, 7.246, 6.765], [2.174, 0.802, 6.555], [4.368, 6.995, 11.082], [5.979, 4.816, 6.27], [10.334, 9.829, 8.149], [5.356, 10.391, 7.44], [4.13, 4.898, 8.867], [1.809, 9.721, 6.526], [0.938, 5.597, 10.551], [3.873, 5.046, 15.886], [3.577, 0.885, 5.734], [9.194, 0.969, 10.134], [2.511, 5.687, 16.509], [8.246, 7.166, 16.575], [8.545, 7.534, 8.12], [7.7, 5.564, 22.06], [9.416, 4.174, 20.058], [2.448, 6.683, 22.356], [2.441, 6.976, 20.232], [0.666, 7.067, 18.232], [9.45, 1.432, 22.358], [9.569, 9.451, 19.551], [7.698, 8.09, 21.868], [7.379, 1.942, 17.947], [4.198, 4.1, 23.456], [4.19, 2.843, 21.873], [5.949, 8.056, 23.819], [2.448, 1.434, 22.358], [7.77, 4.544, 18.235], [5.951, 6.682, 22.351], [4.198, 9.349, 23.454], [2.451, 5.249, 23.886], [1.613, 10.026, 16.719], [0.821, 1.605, 18.217], [0.696, 8.09, 21.87], [6.041, 5.784, 18.398], [4.644, 1.977, 15.851], [2.48, 0.456, 18.37], [5.952, 5.248, 23.88], [0.697, 2.84, 21.875], [5.939, 9.496, 20.029], [5.983, 0.331, 18.33], [5.95, 1.432, 22.356], [9.45, 2.804, 23.828], [2.446, 8.056, 23.826], [5.949, 10.496, 23.883], [2.45, 10.498, 23.884], [4.198, 0.317, 22.064], [7.698, 2.84, 21.872], [5.949, 1.664, 20.153], [9.536, 5.607, 18.664], [7.714, 2.965, 19.699], [0.6, 2.898, 19.711], [4.227, 8.334, 19.728], [7.949, 7.089, 18.258], [4.211, 6.835, 18.314], [0.699, 9.345, 23.455], [7.7, 9.344, 23.453], [9.45, 10.495, 23.884], [3.471, 3.615, 15.191], [2.24, 9.479, 19.701], [6.699, 6.805, 16.212], [7.748, 8.538, 19.738], [9.474, 6.922, 20.269], [7.7, 0.315, 22.066], [2.311, 5.794, 18.516], [4.242, 2.94, 19.786], [9.448, 8.053, 23.822], [0.612, 8.308, 19.846], [2.74, 4.212, 19.646], [7.701, 4.098, 23.453], [5.784, 4.24, 19.7], [9.448, 5.247, 23.882], [4.493, 6.055, 14.801], [0.7, 4.097, 23.459], [2.518, 1.664, 20.191], [5.948, 2.808, 23.824], [1.05, 10.15, 14.077], [0.7, 0.314, 22.065], [0.701, 5.562, 22.066], [2.448, 2.807, 23.83], [9.451, 6.681, 22.353], [4.19, 8.092, 21.87], [9.383, 1.746, 20.196], [4.198, 5.566, 22.065], [4.209, 9.719, 18.219], [3.1, 0.97, 15.063], [0.976, 2.379, 14.106], [9.017, 8.41, 15.976], [5.324, 8.329, 15.035], [4.501, 4.335, 13.008], [7.357, 1.271, 12.875], [1.016, 8.858, 11.864], [0.662, 4.466, 18.309], [9.463, 0.233, 17.106], [7.456, 9.615, 18.029], [0.77, 7.247, 15.438], [4.115, 1.861, 17.955], [4.971, 4.573, 17.046], [7.908, 3.541, 16.023], [3.117, 8.736, 14.967], [6.116, 2.66, 14.704], [6.52, 9.244, 12.914], [9.379, 2.171, 15.442]]}, "structure_after_r2SCAN": {"cell_angstrom": [10.5, 10.5, 29.0], "elements": "O O O O Si O O Si Si Si O O Si O O O O Si Si O O O O O Si Si O Si O O O O O Si Si Si O Si Si Si Si O O O O O O Si O O O O O O O O O O Si Si Si O O Si O O Si O O O Si O O O Hf O O Hf O O O Hf O O Hf O Hf Hf O O O O Hf Hf Hf O O O Hf Hf O O O O O O O Hf Hf Hf Hf O O Hf Hf O O O O Hf O O Hf Hf O Hf O Hf O O O Hf O O O O O O Hf O O O O O Sr O Pr Sr Sr Sr O Sr O Sr O O Pr O O O O", "tags": "01001011111001110110111010011010100000000111001001101010000100000110111021211212122221222112111221122222221111111222111112112112121212122222121111111111111111111", "positions_angstrom": [[6.782, 2.084, 7.353], [10.045, 8.26, 10.266], [2.41, 1.189, 8.151], [6.141, 0.869, 5.114], [1.752, 5.857, 11.886], [6.708, 7.78, 6.382], [5.561, 6.921, 12.005], [10.262, 2.039, 10.841], [10.236, 5.002, 9.65], [6.319, 8.358, 11.547], [6.26, 0.268, 15.763], [4.824, 8.987, 5.235], [7.979, 6.825, 6.8], [5.446, 2.34, 11.856], [4.704, 6.13, 9.725], [0.899, 6.726, 12.922], [10.348, 5.186, 8.036], [2.344, 0.579, 9.614], [8.803, 7.458, 9.748], [9.706, 1.882, 7.756], [1.174, 1.214, 10.549], [9.825, 5.709, 16.039], [8.907, 5.835, 10.088], [5.014, 4.557, 7.551], [4.84, 2.079, 10.418], [10.426, 5.354, 6.42], [1.465, 5.712, 5.968], [2.688, 10.035, 14.984], [2.091, 9.481, 9.282], [2.702, 5.34, 8.246], [10.146, 3.428, 10.034], [10.083, 3.88, 5.864], [9.922, 2.112, 12.38], [9.359, 0.531, 8.59], [7.016, 2.098, 5.741], [4.957, 0.007, 5.842], [5.346, 5.989, 5.292], [6.513, 0.741, 8.21], [1.21, 9.049, 7.874], [5.143, 7.518, 5.902], [9.977, 2.309, 6.21], [7.473, 8.044, 10.51], [6.691, 6.832, 19.651], [2.517, 4.571, 12.44], [9.336, 6.486, 5.925], [7.905, 10.429, 8.229], [3.657, 0.96, 10.44], [2.366, 6.455, 7.119], [0.948, 1.643, 5.875], [4.951, 8.733, 10.624], [6.049, 1.3, 9.637], [7.331, 5.355, 6.989], [2.872, 7.082, 11.371], [8.602, 1.874, 5.401], [4.256, 3.519, 9.778], [1.222, 7.476, 7.664], [6.362, 3.542, 5.34], [3.753, 7.246, 6.765], [2.174, 0.802, 6.555], [4.373, 7.228, 10.863], [5.979, 4.816, 6.27], [10.334, 9.829, 8.149], [5.356, 10.391, 7.44], [4.13, 4.898, 8.867], [1.809, 9.721, 6.526], [1.006, 5.559, 10.467], [4.436, 4.906, 15.504], [3.577, 0.885, 5.734], [9.212, 0.971, 10.146], [3.057, 5.465, 16.142], [8.836, 7.037, 16.165], [8.545, 7.534, 8.12], [8.366, 5.413, 21.62], [10.056, 4.028, 19.645], [3.114, 6.532, 21.916], [3.103, 6.84, 19.804], [1.313, 6.906, 17.834], [10.116, 1.281, 21.918], [10.212, 9.31, 19.142], [8.364, 7.94, 21.428], [7.995, 1.826, 17.512], [4.864, 3.949, 23.016], [4.856, 2.692, 21.433], [6.615, 7.905, 23.379], [3.114, 1.284, 21.918], [8.4, 4.418, 17.832], [6.617, 6.531, 21.911], [4.864, 9.198, 23.014], [3.117, 5.098, 23.446], [2.023, 9.654, 16.462], [1.531, 1.471, 17.775], [1.362, 7.939, 21.43], [6.671, 5.641, 17.968], [5.284, 2.049, 15.604], [3.155, 0.328, 17.833], [6.618, 5.097, 23.44], [1.363, 2.69, 21.435], [6.54, 9.367, 19.588], [6.628, 0.219, 17.915], [6.616, 1.281, 21.916], [10.116, 2.654, 23.388], [3.112, 7.906, 23.386], [6.615, 10.345, 23.443], [3.116, 10.347, 23.444], [4.864, 0.166, 21.624], [8.364, 2.689, 21.432], [6.628, 1.522, 19.743], [10.174, 5.468, 18.266], [8.364, 2.828, 19.272], [1.265, 2.736, 19.276], [4.856, 8.196, 19.256], [8.631, 6.968, 17.855], [4.837, 6.658, 17.863], [1.365, 9.194, 23.015], [8.366, 9.194, 23.013], [10.116, 10.344, 23.444], [4.061, 3.506, 14.702], [2.954, 9.33, 19.2], [7.267, 6.668, 15.908], [8.384, 8.408, 19.311], [10.152, 6.788, 19.846], [8.366, 0.164, 21.626], [2.934, 5.616, 18.139], [4.894, 2.805, 19.396], [10.114, 7.902, 23.382], [1.281, 8.201, 19.403], [3.364, 4.045, 19.269], [8.367, 3.947, 23.013], [6.42, 4.107, 19.272], [10.114, 5.096, 23.442], [5.053, 6.02, 14.554], [1.366, 3.946, 23.019], [3.186, 1.482, 19.748], [6.614, 2.657, 23.384], [1.601, 10.365, 13.86], [1.366, 0.163, 21.625], [1.367, 5.411, 21.626], [3.114, 2.656, 23.39], [10.117, 6.53, 21.913], [4.856, 7.941, 21.43], [10.041, 1.592, 19.735], [4.864, 5.415, 21.625], [4.91, 9.473, 17.616], [3.546, 0.893, 15.393], [1.576, 2.444, 13.891], [9.577, 8.282, 15.538], [5.778, 8.402, 15.023], [4.957, 4.541, 12.608], [7.488, 1.198, 12.626], [1.045, 8.932, 11.867], [1.299, 4.315, 17.917], [10.107, 0.135, 16.74], [8.078, 9.481, 17.6], [1.385, 7.171, 15.242], [4.85, 1.697, 17.647], [5.498, 4.29, 16.648], [8.61, 3.467, 15.651], [3.583, 8.75, 14.578], [6.784, 2.662, 14.439], [6.634, 9.271, 12.816], [10.257, 2.183, 15.358]]}, "notes_on_the_results": {"known_limit": "Where our DFT code holds a lanthanide's 4f shell in the core, it uses pslibrary's PAW files with an added f projector. That projector was set by agreement with VASP, so a repeat in VASP isn't wholly independent. "}, "run_times": ["melt and quench of 2 cells with the learned potential PET-MAD, 64 runs (161 atoms): 2,069 to 5,123 s each on 4 vCPUs (AMD EPYC, Intel Xeon).", "r²SCAN relaxation in our DFT code, 127 runs (161 atoms): 134 to 1,292 s each on 16 vCPUs (AMD EPYC, Intel Xeon).", "HSE06 single point in our DFT code, 4 runs (161 atoms): 418 to 782 s each on 16 vCPUs (AMD EPYC, Intel Xeon)."]}